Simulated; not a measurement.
{"formula": "MnSn2I6", "space_group": "P-31m", "property": "effective masses", "method": {"name": "r²SCAN+U+rVV10 without spin–orbit coupling or phonons, as the bare bands' conductivity masses, averaged over each edge's carriers at 300 K", "program": "The DFT code and BoltzTraP2 26.3.1", "known_error": "We have no test on magnets, whose masses depend strongly on the functional and the U."}, "notes": ["A carrier's mass is the harmonic mean over directions.", "The distance to the next band is the least at one k-point, among the states within 0.1 eV of the edge.", "Spin–orbit coupling on its heavy atoms can change the masses markedly.", "The moments are held in their order, which a real crystal may have lost at 300 K. Another order, even of nearly the same energy, can halve or double a heavy mass.", "These masses can depend strongly on the U, and with the same U two codes differed by a quarter in one of our tests. Real carriers in such a crystal may hop as small polarons, which are left out.", "The remaining notes are on the crystal's structure and ground state.", "In our tests on five chlorides and bromides, the gap in r²SCAN with a U was up to 1.5 eV too narrow.", "With spin–orbit coupling a gap in r²SCAN+U+rVV10 is usually too narrow, so it needn't be nearer the real one than the gap without.", "r²SCAN+U+rVV10 can choose the wrong magnetic order, or give one to a crystal that really has none."], "caution": "The crystal's structure or ground state is in some doubt; see the notes after the results.", "structure": {"cell": {"a": 7.619, "c": 6.951}, "sites": [["Mn", "1a", 0, 0, 0], ["Sn", "2c", "1/3", "2/3", 0], ["I", "6k", 0.3101, 0, 0.2536]], "relaxed_in": "r²SCAN+U+rVV10 (U = 1.7 eV on Mn)", "starting_structure": "a calculated one from the Alexandria database"}, "values": {"electron_mass_mₑ": 0.48, "electron_masses_by_direction_mₑ": {"in the ab plane": 0.36, "along c": 1.6}, "electron_density_of_states_mass_mₑ": 0.86, "effective_density_of_conduction_states_at_300_K_per_cm3": 2e+19, "distance_to_the_next_conduction_band_of_its_spin_eV": 0.19, "hole_mass_mₑ": 0.75, "hole_masses_by_direction_mₑ": {"in the ab plane": 0.69, "along c": 0.91}, "hole_density_of_states_mass_mₑ": 0.79, "effective_density_of_valence_states_at_300_K_per_cm3": 1.8e+19, "distance_to_the_next_valence_band_of_its_spin_eV": 0.06}, "ground_state": {"method": "r²SCAN+U+rVV10", "program": "dft", "energy_above_hull_meV_per_atom": 10, "magnetic_order": "antiferromagnetic"}, "notes_on_the_results": {"notes": ["The magnetic cell is twice as large as the crystal's primitive cell. That folds the bands, so the next band can be the same one, brought from another wavevector.", "The remaining notes are on the crystal's structure and ground state.", "The ground state's band edges weren't searched for again with spin–orbit coupling, so its gap with that may be too wide."]}, "run_times": {"this_property": ["r²SCAN+U+rVV10 single point with band energies, 6 runs (18 atoms, 96 k-points, spin-polarised): from 40 s (bands at 30 k-points) to 5.4 min (bands at 320 k-points) on 16 vCPUs, summing to 19 min.", "BoltzTraP2, band interpolation and Boltzmann transport (18 atoms, 16 bands, 696 irreducible k-points): 18 s on 4 vCPUs (Intel Xeon).", "Together these used 5.0 vCPU-hours."]}}